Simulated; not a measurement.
{"formula": "CsMnSe2", "space_group": "C2/c", "property": "magnetic ground state among collinear orders", "method": {"name": "r²SCAN+rVV10", "program": "dft", "known_error": "On insulators without a U in our tests, it told rightly whether a magnet has a net moment or is an antiferromagnet in 124 of 135, missed measured ordered moments by 0.4 μB on average, and gave an order to 9 of 22 that really have none. Its competing phases and elements may have used any of our builds. Put on one zero, their energies agreed within 0.13 meV per atom in nine of ten, but about one magnetic run in fifty ended in another state."}, "notes": ["The moments are spins alone, and a site's is that within a sphere whose radius is about 0.4 of its atom's shortest bond.", "Without a U, the gap in r²SCAN+rVV10 of a compound with moments on an open d shell can be several times too narrow."], "caution": "Some of these results are doubtful; see the notes after them.", "values": {"magnetic_order": "antiferromagnetic", "kind_of_order_is_decided_in_this_method": true, "net_moment_μB_per_formula_unit": 0.0, "site_moments_μB": {"Mn": [3.49, -3.49]}, "list_of_orders": [{"order": "the ground state's order (spins opposed in all of the Mn–Mn pairs at 3.12 Å, none at 6.16 Å and half at 7.51 Å)", "energy_meV_per_magnetic_atom": -133}, {"order": "spins opposed in all of the Mn–Mn pairs at 3.12 Å, all at 6.16 Å and none at 7.51 Å", "energy_meV_per_magnetic_atom": -132}, {"order": "spins opposed in all of the Mn–Mn pairs at 3.12 Å, all at 6.16 Å and all at 7.51 Å", "energy_meV_per_magnetic_atom": -131}, {"order": "spins opposed in half of the Mn–Mn pairs at 3.12 Å, half at 6.16 Å and all at 7.51 Å", "energy_meV_per_magnetic_atom": -29}, {"order": "parallel spins", "energy_meV_per_magnetic_atom": 0}]}, "structure": {"cell": {"a": 6.889, "b": 13.357, "c": 6.249, "beta": 116.54}, "sites": [["Cs", "4e", 0, 0.1426, 0.25], ["Mn", "4e", 0, 0.5006, 0.25], ["Se", "8f", 0.149, 0.3829, 0.0751]], "relaxed_in": "r²SCAN+rVV10", "starting_structure": "a calculated one from the Alexandria database"}, "ground_state": {"method": "r²SCAN+rVV10", "program": "dft", "energy_above_hull_meV_per_atom": 63}, "notes_on_the_results": {"notes": ["By their coarse meshes of k-points, the list's energies can be several meV off.", "The crystal's relaxation moved far from the starting structure.", "Spins are opposed in all of the Mn–Mn pairs at 3.12 Å. The spins form alternating (1 1 −2) layers, 3.0 Å apart.", "This is the lowest state found from 23 collinear starts. The list's distances and energies, per Mn, are from rougher runs with fewer k-points, on one structure close to the final one. With the two compared states relaxed and with the full k-points, this state lies 87 meV per Mn below parallel spins. The list leaves out further states, from +9.2 up. In the list, the state at 0 is a metal."]}}